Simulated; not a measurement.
{"formula": "Ag3OF2", "space_group": "C2/m", "property": "electric field gradients and quadrupole couplings", "method": {"name": "r²SCAN", "program": "dft", "known_error": "In our tests on 74 crystals, none a known magnet or with a U, 83 quadrupole couplings lay typically 10% from the measured ones, but small ones can be far off, and in four salts with nearly degenerate d orbitals Fe's Mössbauer splittings were mostly 1.6 to 3 times too large."}, "notes": ["The gradients are for atoms at rest. Vzz is the tensor's principal value of largest size. A coupling is the size of eQVzz/h, for the isotope's tabulated quadrupole moment Q (Stone, IAEA, INDC(NDS)-0833, 2021). A site's number counts its element's sites in the structure's order.", "The gradients are those of the magnetic state, whose order, uneven filling of the orbitals or slight distortion can give a site a gradient or an asymmetry that the structure's symmetry forbids. Where it makes a site's atoms differ, the largest is given. An NQR line leaves out the hyperfine field of that order, which would split it.", "The remaining notes are on the crystal's structure and ground state.", "r²SCAN can choose the wrong magnetic order, or give one to a crystal that really has none."], "caution": "Some of these results are doubtful; see the notes after them.", "values": {"sites": {"Ag1": {"Vzz_1e21_V_per_m2": -4.28, "asymmetry": 0.35}, "Ag2": {"Vzz_1e21_V_per_m2": -12.2, "asymmetry": 0.38}, "Ag3": {"Vzz_1e21_V_per_m2": 3.04, "asymmetry": 0.99}, "Ag4": {"Vzz_1e21_V_per_m2": -3.22, "asymmetry": 0.21}, "O": {"Vzz_1e21_V_per_m2": -5.12, "asymmetry": 0.66, "Vzz_axis": "at 89° to its shortest bond (to Ag)", "isotope": "17O", "quadrupole_coupling_size_MHz": 3.17, "highest_NQR_line_MHz": 0.887}, "F": {"Vzz_1e21_V_per_m2": 3.4, "asymmetry": 0.55}}}, "structure": {"cell": {"a": 5.909, "b": 10.424, "c": 5.937, "beta": 112.17}, "sites": [["Ag", "2a", 0, 0, 0], ["Ag", "2d", 0, 0.5, 0.5], ["Ag", "4g", 0, 0.3498, 0], ["Ag", "4h", 0, 0.1422, 0.5], ["O", "4i", 0.3057, 0, 0.7489], ["F", "8j", 0.2134, 0.1929, 0.2371]], "relaxed_in": "r²SCAN", "starting_structure": "a calculated one from the Alexandria database"}, "ground_state": {"method": "r²SCAN", "program": "dft", "energy_above_hull_meV_per_atom": 44, "magnetic_order": "antiferromagnetic"}, "notes_on_the_results": {"notes": ["By Löwdin's projections, O's p orbital along the axis of Vzz holds 1.76 electrons, and the two across it 1.62 each on average. These counts move charge from anions to cations, so they compare only between sites with like neighbours, and to about 0.03 electron. In our tests an imbalance of under 0.2 electron followed the gradient poorly.", "Where the asymmetry is near 1, Vzz's sign and axis say little.", "The remaining notes are on the crystal's structure and ground state.", "The crystal's relaxation began in space group Immm with 6 atoms in the primitive cell, and didn't keep that symmetry.", "Against the structure on which the magnetic orders were first compared, the lowest one's relaxation shifts atoms by up to 0.33 Å.", "Without a U, the gap in r²SCAN of a compound with moments on an open d shell can be several times too narrow."]}, "run_times": {"this_property": ["r²SCAN single point with electric field gradients (24 atoms, 480 k-points, spin-polarised): 3.5 min on 16 vCPUs (Intel Xeon).", "r²SCAN single point (24 atoms, 480 k-points, spin-polarised): 4.6 min on 16 vCPUs (Intel Xeon).", "Together these used 2.1 vCPU-hours."]}}